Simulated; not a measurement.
{"formula": "Sc2Pt2SbAs", "space_group": "Pm", "property": "elastic stiffness", "method": {"name": "r²SCAN, from the stresses under strains of about 1% with the atoms relaxed, at 0 K", "program": "dft", "known_error": "In our tests of r²SCAN on semiconductors and insulators without moments, the bulk modulus was typically 6% from the measured one (167 crystals), and the shear modulus 4%, mostly too high (57). The strained cells have tetrahedra with Blöchl's correction."}, "notes": ["The constants are the independent ones, in Voigt's notation, with x along a and y in the plane of a and b.", "The first three moduli are a polycrystal's, as Hill's means of Reuss's and Voigt's bounds, and they give the sound speeds and the Debye temperature. The hydrostatic bulk modulus is a single crystal's, in the limit of zero pressure. The minimum conductivity is Cahill's estimate of what vibrations alone would carry in the same solid fully disordered, at high temperature, and isn't the crystal's.", "An elastically stable crystal can still have unstable vibrations.", "The values leave out spin–orbit coupling.", "The remaining notes are on the crystal's structure and ground state.", "With spin–orbit coupling a gap in r²SCAN is usually too narrow, so it needn't be nearer the real one than the gap without."], "caution": "The crystal's structure or ground state is in some doubt; see the notes after the results.", "values": {"bulk_modulus_GPa": 126, "shear_modulus_GPa": 54.6, "young_modulus_GPa": 143, "poisson_ratio": 0.31, "elastically_stable": true, "elastic_constants_GPa": {"C11": 213, "C12": 82.1, "C13": 81.6, "C22": 205, "C23": 90.1, "C33": 205, "C44": 56.9, "C55": 50.0, "C66": 49.3, "C15": 0.1, "C25": 10.9, "C35": -10.7, "C46": 10.5}, "density_g_per_cm3": 9.22, "hydrostatic_bulk_modulus_GPa": 126, "bulk_modulus_bounds_GPa": [126, 126], "shear_modulus_bounds_GPa": [53.4, 55.8], "universal_anisotropy_index": 0.23, "bulk_over_shear_modulus": 2.3, "young_moduli_along_x_y_z_GPa": [168, 149, 150], "linear_compressibilities_along_x_y_z_per_TPa": [2.65, 2.66, 2.65], "longitudinal_sound_speed_km_per_s": 4.64, "transverse_sound_speed_km_per_s": 2.43, "mean_sound_speed_km_per_s": 2.72, "debye_temperature_K": 297, "minimum_lattice_thermal_conductivity_W_per_m_K": 0.71}, "structure": {"cell": {"a": 10.818, "b": 4.419, "c": 10.82, "beta": 109.51}, "sites": [["Sc", "1a", 0, 0, 0], ["Sc", "1a", 0.2412, 0, 0.7442], ["Sc", "1a", 0.4882, 0, 0.4928], ["Sc", "1a", 0.7365, 0, 0.2499], ["Sc", "1b", 0.1224, 0.5, 0.3723], ["Sc", "1b", 0.3654, 0.5, 0.124], ["Sc", "1b", 0.611, 0.5, 0.8658], ["Sc", "1b", 0.8673, 0.5, 0.6249], ["Pt", "1a", 0.2439, 0, 0.4957], ["Pt", "1a", 0.489, 0, 0.2481], ["Pt", "1a", 0.7413, 0, 0.9964], ["Pt", "1a", 0.9957, 0, 0.7515], ["Pt", "1b", 0.121, 0.5, 0.1237], ["Pt", "1b", 0.3614, 0.5, 0.8678], ["Pt", "1b", 0.6121, 0.5, 0.616], ["Pt", "1b", 0.8632, 0.5, 0.3731], ["Sb", "1a", 0.4894, 0, 0.9955], ["Sb", "1a", 0.7409, 0, 0.7459], ["Sb", "1a", 0.9916, 0, 0.4973], ["Sb", "1b", 0.8664, 0.5, 0.1223], ["As", "1a", 0.2439, 0, 0.2479], ["As", "1b", 0.1186, 0.5, 0.873], ["As", "1b", 0.366, 0.5, 0.6195], ["As", "1b", 0.6145, 0.5, 0.372]], "relaxed_in": "r²SCAN", "starting_structure": "a calculated one from the Open Quantum Materials Database"}, "ground_state": {"method": "r²SCAN", "program": "dft", "energy_above_hull_meV_per_atom": 23, "magnetic_order": "none"}, "notes_on_the_results": {"notes": ["The remaining notes are on the crystal's structure and ground state.", "Without spin–orbit coupling, a narrow gap in r²SCAN of a compound of Sb, Te, Hg or Tl can be too wide as well as too narrow."]}, "run_times": {"this_property": ["r²SCAN relaxation in a fixed cell for the elastic constants, 8 runs (24 atoms, 300 k-points, 4 steps): 73 s to 3.3 min each on 16 vCPUs, summing to 19 min."]}}